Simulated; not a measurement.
{"formula": "Na2ThF6", "space_group": "P321", "property": "electric field gradients and quadrupole couplings", "method": {"name": "r²SCAN", "program": "dft", "known_error": "In our tests on 74 crystals, 83 quadrupole couplings of various elements lay typically 10% from the measured ones, and within 25% four times in five, though small ones can be far off."}, "notes": ["The gradients are for atoms at rest. Vzz is the tensor's principal value of largest size. A coupling is the size of eQVzz/h, for the isotope's tabulated quadrupole moment Q (Stone, IAEA, INDC(NDS)-0833, 2021). A site's number counts its element's sites in the structure's order.", "Spin–orbit coupling is left out, which can move the gradients at and beside Th. In our tests it moved some heavy elements' by next to nothing, and Bi's in Bi₂Se₃ by over half.", "We haven't compared a gradient at Th with measurement, so the known error doesn't cover it.", "The remaining notes are on the crystal's structure and ground state.", "The gap of a halide in r²SCAN is typically 25 to 35% too narrow, by our tests.", "With spin–orbit coupling a gap in r²SCAN is usually too narrow, so it needn't be nearer the real one than the gap without."], "values": {"sites": {"Na": {"Vzz_1e21_V_per_m2": 0.83, "asymmetry": 0.0, "Vzz_axis": "along c", "isotope": "23Na", "quadrupole_coupling_size_MHz": 2.08, "highest_NQR_line_MHz": 1.04}, "Th": {"Vzz_1e21_V_per_m2": -1.43, "asymmetry": 0.0, "isotope": "229Th", "quadrupole_coupling_size_MHz": 108, "highest_NQR_line_MHz": 32.3}, "F1": {"Vzz_1e21_V_per_m2": 2.21, "asymmetry": 0.68}, "F2": {"Vzz_1e21_V_per_m2": -3.31, "asymmetry": 0.4}}}, "structure": {"cell": {"a": 5.946, "c": 3.838}, "sites": [["Na", "2d", "1/3", "2/3", 0.4111], ["Th", "1a", 0, 0, 0], ["F", "3e", 0.618, 0, 0], ["F", "3f", 0.2536, 0, 0.5]], "relaxed_in": "r²SCAN", "starting_structure": "a calculated one from the Materials Project"}, "ground_state": {"method": "r²SCAN", "program": "dft", "energy_above_hull_meV_per_atom": 0, "magnetic_order": "none"}, "run_times": {"this_property": ["r²SCAN single point with electric field gradients (9 atoms, 480 k-points): 9 s on 4 vCPUs (AMD EPYC)."]}}